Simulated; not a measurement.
{"formula": "Lu3BiSn4O14", "space_group": "R-3m", "property": "relaxed structure and formation energy", "method": {"name": "r²SCAN", "program": "dft", "known_error": "On oxides and halides in our tests, it missed measured formation enthalpies by 0.07 eV per atom and volumes by 1% on average. Its competing phases and elements may have used any of our builds. Put on one zero, their energies agreed within 0.13 meV per atom in nine of ten, but about one magnetic run in fifty ended in another state."}, "notes": ["A learned potential took the relaxation's first steps, and DFT finished it. No distortion of lower symmetry was looked for, except any that an order of spins or orbitals brings, so the crystal may be unstable against one.", "The values with spin–orbit coupling rest on a further run, with no atom moved. All the others leave it out. In our tests on four compounds of Pb, formation energies lay 0.12 eV per atom below measured enthalpies on average without the coupling, and 0.03 below with it.", "The hull is built from a list of measured and predicted phases of these elements, in the same method. Most of those were relaxed by a learned potential and then loosely by DFT, which in a few left the potential's cell as it was.", "Without spin–orbit coupling, which lowers free atoms of Tl, Pb, Bi and Po, the cohesive energy is too high.", "A label such as Sn1 counts that element's sites, in the structure's order.", "Our list of phases has no other structure of this formula, so none was compared."], "values": {"formation_energy_eV_per_atom": -2.496, "energy_above_hull_meV_per_atom": 7, "cohesive_energy_eV_per_atom": 5.59, "band_gap_eV": 3.58, "gap_is_direct": false, "least_direct_gap_eV": 3.76, "density_g_per_cm3": 8.51, "volume_Å3_per_atom": 12.71, "magnetic_order": "none", "formation_energy_with_spin_orbit_eV_per_atom": -2.465, "band_gap_with_spin_orbit_eV": 3.54, "least_direct_gap_with_spin_orbit_eV": 3.76, "dimensions_of_bonding": 3, "is_polar": false, "nearest_neighbours_Å": {"Sn–O": 2.04, "Lu–O": 2.22, "Bi–O": 2.35}, "neighbours": {"Lu": "8 O (2 at 2.22, 2 at 2.44 and 4 at 2.49 Å)", "Bi": "8 O (2 at 2.35 and 6 at 2.54 Å) [distorted BiO₈ cube]", "Sn1 and Sn2": "6 O at 2.04 to 2.05 Å [SnO₆ octahedron, angles 80 to 100°]", "O1": "3 Lu at 2.22 Å and 1 Bi at 2.35 Å", "O2": "2 Sn at 2.05 Å (127° apart), 1 Lu at 2.44 Å and 1 Bi at 2.54 Å", "O3": "2 Sn at 2.04 and 2.05 Å (127° apart) and 2 Lu at 2.49 Å"}, "shortest_distances_of_other_pairs_Å": {"Lu–Bi": 3.66, "Lu–Sn": 3.66, "Sn–Sn": 3.66, "Lu–Lu": 3.68, "Bi–Sn": 3.68}, "lowest_mixture_of_other_formulas": [{"formula": "Lu2Sn2O7", "space_group": "Fd-3m", "share_of_atoms": 0.75, "formation_energy_eV_per_atom": -2.792, "structure_is_from": "the Materials Project"}, {"formula": "Bi2Sn2O7", "space_group": "Cc", "share_of_atoms": 0.25, "formation_energy_eV_per_atom": -1.634, "structure_is_from": "OQMD"}], "energy_above_that_mixture_meV_per_atom": 7}, "structure": {"cell": {"a": 7.355, "c": 17.91}, "sites": [["Lu", "9d", 0.5, 0, 0.5], ["Bi", "3a", 0, 0, 0], ["Sn", "3b", 0, 0, 0.5], ["Sn", "9e", 0.5, 0, 0], ["O", "6c", 0, 0, 0.1311], ["O", "18h", 0.1393, 0.8607, 0.6983], ["O", "18h", 0.1417, 0.8583, 0.4461]], "relaxed_in": "r²SCAN", "before_relaxation": {"source": "a guess, made by putting other elements into another crystal's structure, and relaxing or resizing it with learned potentials", "space_group": "R-3m", "cell": {"a": 7.353, "c": 17.904}, "sites": [["Lu", "9d", 0.5, 0, 0.5], ["Bi", "3a", 0, 0, 0], ["Sn", "3b", 0, 0, 0.5], ["Sn", "9e", 0.5, 0, 0], ["O", "6c", 0, 0, 0.1316], ["O", "18h", 0.1398, 0.8602, 0.6984], ["O", "18h", 0.1417, 0.8583, 0.4462]]}}, "notes_on_the_results": {"notes": ["Through its 8 O, Lu shares edges with 4 Lu, 2 Bi and 6 Sn. Through its 8 O, Bi shares edges with 6 Lu and 6 Sn. Through its 6 O, Sn1 shares edges with 6 Lu, and corners with 6 Sn (Sn–O–Sn 127°). Through its 6 O, Sn2 shares edges with 4 Lu and 2 Bi, and corners with 6 Sn (Sn–O–Sn 127°).", "The formation energy is relative to hcp Lu (ferromagnetic in r²SCAN, unlike the real metal; the moments lower that metal by about 25 meV per Lu atom), rhombohedral Bi, grey Sn and O₂ molecules.", "The relaxed crystal is itself among the listed phases, one built by analogy with a form of Y₃BiSn₄O₁₄.", "No moments survive from a start with parallel spins.", "The band gap is indirect, from the zone-boundary point k = (0, 0, 1.5) to Γ. The least direct gap lies at Γ. Here k is in the reciprocal axes of the conventional cell.", "Without spin–orbit coupling, a wide gap in r²SCAN of an oxide of Bi is typically within about 10% of the measured edge of absorption."]}, "run_times": {"relaxation_and_ground_state": ["The learned potential PET-MAD, first guess at the structure, which DFT may not use (22 atoms): 21 s on 4 vCPUs (AMD EPYC).", "r²SCAN single point, 3 runs (22 atoms): from 7 s (3×3×3 k-mesh) to 24 s (50 k-points, spin-polarised) on 4 vCPUs (Intel Xeon), summing to 46 s.", "r²SCAN relaxation (22 atoms, 50 k-points, 4 steps): 9 s on 16 vCPUs (Intel Xeon).", "r²SCAN single point with band energies (22 atoms, 50 k-points, bands at 33 k-points): 5 s on 16 vCPUs (AMD EPYC).", "r²SCAN single point with band energies (22 atoms, 50 k-points, bands at 15 k-points): 15 s on 4 vCPUs (Intel Xeon).", "r²SCAN+SOC single point with band energies (22 atoms, 3×3×3 k-mesh, bands at 9 k-points): 19 s on 16 vCPUs (Intel Xeon).", "Together these used 14 vCPU-minutes."]}}